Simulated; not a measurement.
{"material": "Pn-3m SiC₂N₄(100), distorted by relaxation, on Im-3m Nb(100)", "what": "A dielectric film's permittivity, and the inverse capacitance of its ideal interface, calculated in r²SCAN+rVV10", "check_against_measurements": "The interface capacitance from this method failed its check against measurements, so it is only an ideal, abrupt interface's and shouldn't be taken for a real device's. On six measured capacitors it did worse than guessing, being about 60 m²/F too low for two of amorphous Al₂O₃, for which sapphire stood in, and from 7 too low to 9 too high for the others. The permittivities were far better than guessing, but also missed the bars that were set beforehand: the static one through a few crystals with soft modes, and the electronic one narrowly.", "cell": {"method": "Both lattices are from r²SCAN+rVV10 in VASP, and the electrode is strained to fit the film. This is the pair's smallest fit, whose faces needn't be those that would grow. The learned potential PET-MAD, with D3's dispersion, relaxed 32 placings and chose the endings and how the two lie. r²SCAN+rVV10 in our DFT code then relaxed the stack to 0.01 eV/Å, within any symmetry that it nearly had, and with the electrode's last 3 Å held where that potential left it. The DFT runs have no spin. It wasn't searched for unstable modes, and nothing tests whether the two would react.", "film": {"bulk_lattice_lengths_A": [6.639, 6.639, 6.639], "atoms": 56, "thickness_between_outer_atoms_A": 20.6, "plane_at_the_interface_before_relaxing": "1 N"}, "electrode": {"bulk_lattice_lengths_A": [3.294, 3.294, 3.294], "atoms": 24, "thickness_between_outer_atoms_A": 8.1, "plane_at_the_interface_before_relaxing": "4 Nb", "strain_in_the_plane": "+0.8% and +0.8%"}, "shortest_distance_across": "1.94 Å, from the electrode's Nb to the film's N"}, "warnings": ["Some of these results are doubtful; see the notes after them."], "definitions": "The permittivity is along the film's normal. For a film of thickness t, 1/C per area is t/(ε ε₀) plus this one interface's inverse capacitance, and a capacitor's other interface adds its own. t counts from where the film would begin if all its atoms had the density of its middle, and each Å by which that plane is moved into the film adds 11.29/ε m²/F. A negative value only means that the film acts thinner than t. The added oxide thickness is the same quantity in Å of SiO₂. The electrode's imperfect screening is included. A small part of that, the Fermi level's rise within its bands, was worked out from its levels outside the program. Here t counts from 0.14 Å above the electrode's highest atom. Our DFT code's own output counts t from the input's dielectric_boundary, midway between the two sides, and lacks that small part, so it prints another value.", "with_relaxed_ions": {"method": "r²SCAN+rVV10, on 4×4 k-points with 0.15 eV of Gaussian smearing. A charged sheet over the film draws in 3×10¹² electrons per cm², and the values come from a straight line through the potential's change in the film. The ions relax in its field, at 0 K, with the film free along its normal and in shear but clamped in its plane. In a first attempt the gate moved an atom by 0.13 Å, so the stack was relaxed more tightly beforehand. That moved atoms up to 0.08 Å from the structure below, and for these values t counts from 0.15 Å above the highest atom under the film.", "program": "Our DFT code (PAW, 500 eV)", "known_error": "The permittivity was a median of 4% from measurements at room temperature, on 39 crystals, but four of the five measured above 30 came out 18 to 110% too high. The inverse capacitance failed its check, and in trials on about 40 stacks a thicker film, a tighter relaxation or an electrode's finer k-mesh moved it by up to 0.8 m²/F, but for one that then fell into another structure.", "warnings": ["Some of these results are doubtful; see the notes after them."], "why_null": "The gate moved an atom by 0.14 Å, which is no longer a linear response. The bulk crystal is unstable at 0 K in this functional, so the static permittivity depends on how the film has distorted.", "errors_from_the_lines_bend_and_any_leak_alone": {"permittivity": 0.05, "inverse_capacitance_m2_per_F": 0.4}, "static_permittivity": null, "inverse_interface_capacitance_m2_per_F": null, "added_oxide_thickness_A": null, "notes_on_the_results": {"warnings": ["The gate stack's results may be inaccurate because the permittivity varies by 1.2% near the middle of the film. Use a thicker film of one material."]}}, "with_frozen_ions": {"method": "r²SCAN+rVV10, on 4×4 k-points with 0.15 eV of Gaussian smearing. A charged sheet over the film draws in 3×10¹² electrons per cm², and the values come from a straight line through the potential's change in the film. The ions are frozen.", "program": "Our DFT code (PAW, 500 eV)", "known_error": "The permittivity was 5% too high on average, against 36 measured crystals. This inverse capacitance wasn't compared with measurements. A k-mesh twice as fine moved it by up to 0.3 m²/F on ten electrodes. VASP repeated it within 0.5 on five of the six stacks that had a value in both codes.", "warnings": ["Some of these results are doubtful; see the notes after them."], "errors_from_the_lines_bend_and_any_leak_alone": {"permittivity": 0.02, "inverse_capacitance_m2_per_F": 0.5}, "electronic_permittivity": 2.33, "inverse_interface_capacitance_m2_per_F": -9.3, "added_oxide_thickness_A": -3.2, "notes_on_the_results": {"warnings": ["The gate stack's results may be inaccurate because the permittivity varies by 1.0% near the middle of the film. Use a thicker film of one material."]}}, "bulk_crystal": {"method": "The dielectric response of the film's bulk crystal in r²SCAN+rVV10, along the film's normal, at 0 K and in a fixed cell", "program": "our DFT code", "known_error": "Against measurements, the electronic value was 5% too high on average (41 crystals). The static one was a median of 5% off (43), but up to 60% too high where a mode is soft, and over three times too high in rutile.", "why_null": "The crystal has an unstable mode at 0 K, and so no static permittivity.", "pressure_at_this_lattice_GPa": -0.1, "static_permittivity": null, "electronic_permittivity": 2.49}, "structure": {"about": "As relaxed above. The first 56 atoms are the film's.", "cell_in_the_plane_A": [[6.639, 0.0], [0.0, 6.639]], "symbols": "N C N Si N N C C N N Si N N C C N N Si N N C C N N Si N N C C N N Si N N C C N N Si N N C C N N Si N N C C N N Si N C N Nb Nb Nb Nb Nb Nb Nb Nb Nb Nb Nb Nb Nb Nb Nb Nb Nb Nb Nb Nb Nb Nb Nb Nb", "positions_A": "6.92 -1.73 35.24; 6.75 -0.63 34.90; 6.64 0.60 34.47; 5.40 1.34 33.79; 3.88 0.74 33.56; 5.54 2.85 33.15; 3.04 0.05 33.03; 6.00 3.84 32.65; 2.21 -0.65 32.53; 6.34 4.84 32.07; 0.98 -0.91 31.42; 6.97 0.55 30.89; 1.64 4.86 30.11; 6.48 1.42 30.21; 2.56 4.11 29.88; 6.03 2.35 29.60; 3.43 3.31 29.63; 4.82 3.09 28.69; 4.44 2.11 27.36; 5.36 4.59 28.14; 3.59 1.30 27.05; 6.16 5.38 27.72; 2.82 0.44 26.70; 6.91 6.26 27.36; 1.30 0.05 26.09; 7.31 1.36 25.26; 1.46 5.37 25.03; 6.50 2.10 24.76; 2.32 4.56 24.75; 5.76 2.92 24.27; 3.11 3.68 24.47; 4.43 3.49 23.43; 4.02 2.40 22.20; 4.80 5.00 22.74; 3.15 1.64 21.84; 5.66 5.78 22.44; 2.37 0.81 21.45; 6.46 6.65 22.15; 0.90 0.25 20.86; 6.90 1.38 19.77; 1.12 5.41 20.07; 5.86 1.75 19.27; 1.96 4.61 19.75; 4.86 2.12 18.72; 2.76 3.74 19.46; 3.69 3.19 18.16; 2.66 2.26 17.18; 4.46 4.50 17.44; 1.76 1.77 16.56; 4.82 5.47 16.83; 0.90 1.23 15.86; 5.14 6.44 16.16; 5.80 1.26 15.31; 1.13 4.75 15.52; 2.32 5.01 15.02; 3.29 4.15 14.66; 2.75 1.28 6.00; 1.09 2.94 7.45; 2.75 1.28 9.07; 1.10 2.96 10.78; 2.74 1.27 12.36; 1.05 3.18 14.05; 6.07 1.28 6.00; 4.41 2.94 7.45; 6.07 1.28 9.08; 4.43 2.89 10.78; 6.07 1.23 12.37; 4.48 2.82 13.91; 2.75 4.60 6.00; 1.09 6.26 7.45; 2.75 4.60 9.08; 1.06 6.29 10.77; 2.72 4.58 12.32; 1.08 6.38 14.02; 6.07 4.60 6.00; 4.41 6.26 7.45; 6.07 4.60 9.06; 4.40 6.23 10.77; 6.07 4.61 12.34; 4.22 6.11 14.02"}, "notes_on_the_results": {"warnings": ["In the film's middle, bonds have changed by 0.01 Å rms and the spacing by −18.9%. So it is no longer quite the named crystal."]}, "run_times": ["structure search with the learned potential PET-MAD and D3 (80 atoms): 240 s on 16 vCPUs (Intel Xeon).", "r²SCAN+rVV10 relaxation of the stack in our DFT code (80 atoms): 1,227 s on 16 vCPUs (AMD EPYC).", "r²SCAN+rVV10 gating of the stack with frozen ions in our DFT code (80 atoms): 268 s on 16 vCPUs (AMD EPYC).", "r²SCAN+rVV10 gating of the stack with relaxed ions in our DFT code, 2 runs (80 atoms): 1,021 to 1,730 s each on 32 vCPUs (AMD EPYC).", "r²SCAN+rVV10 dielectric response of the bulk crystal in our DFT code (14 atoms): 50 s on 16 vCPUs (AMD EPYC)."]}